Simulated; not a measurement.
{"material": "amorphous SiO₂/largely crystalline HfO₂ with an oxide layer of 75% P and 25% Ta", "family": "dipole layers between amorphous silica and largely crystalline hafnia", "design": {"dopant": "Ta", "codopant": "P", "share": 75}, "added_cations_1e14_per_cm2": {"P": 5.44, "Ta": 1.81}, "method": "Learned potentials made this structure. NEP89 quenched the two films, and PET-MAD relaxed them, and then, with every mass set to 25 u, melted the middle of the stack at 5000 K, held it at 3200 K for 4.5 ps, cooled it to 1400 K in 9 ps and then to 100 K, and relaxed it. r²SCAN at 500 eV (PAW, Γ point, dipole correction) then relaxed it for up to 12 steps, towards 0.12 eV/Å. Atoms tagged 0 stayed where the potentials put them, and those tagged 2 moved as one body. The undoped stacks' and crystalline oxides' values were calculated beforehand in the DFT code, with the same PAW files. A threshold shift is the vacuum step of a blank, which is the same stack with a layer of HfO₂, less this stack's. In trials with P alone, no chain of bonds joined the silica to the hafnia in 3 of 16 cells. The shift of such a cell is that of two separate faces with the oxide between them, and not of a bonded gate stack.", "check_against_measurements": "This method missed its check: for six elements, differences between mean shifts were 0.32 V off, where 0.25 was allowed and predicting no change gives 0.44. That supports a large change's direction, and not its size. The other quantities are unchecked.", "limits": "There is no silicon channel, gate metal or fixed charge, and the layer was put at the interface by hand. The potentials have no explicit long-range electrostatics. PET-MAD's energies favour large dipoles more than r²SCAN's do, so it probably exaggerates differences between layers. The slab's free faces can set its gap. The melt's height is fixed by an assumed volume for each oxide, which the added thickness mostly repeats.", "note": "This is one small glass. Its step scatters from glass to glass by 0.6 to 1.2 V, depending on the layer, so only the mean of many is a prediction. A state's shares are as the DFT code divides it among the atoms, and another division would give other shares.", "zero_of_the_shifts": "The blank only adds HfO₂ to HfO₂, which should shift nothing, yet its vacuum step lies 0.26 ± 0.05 V from that of the stack with no layer, for an unknown cause. So the zero of these shifts is unsure by about that much, and those from the blank were mostly more negative than the measured ones.", "r2SCAN": {"vacuum_step_hafnia_less_silica_eV": 0.466, "slab_gap_eV": 3.371, "highest_filled_state_shares": {"O": 0.95, "Si": 0.0, "Hf": 0.05, "P": 0.0, "Ta": 0.0}, "lowest_empty_state_shares": {"O": 0.36, "Si": 0.01, "Hf": 0.07, "P": 0.01, "Ta": 0.55}, "threshold_shift_V": -1.432, "largest_force_left_eV_per_angstrom": 0.065, "dopants": {"P": {"effective_coordination_number": 3.91, "oxygen_bond_angstrom": 1.54, "share_of_its_oxygens_on_Si": 0.13, "share_of_its_oxygens_on_Hf": 0.65}, "Ta": {"effective_coordination_number": 4.35, "oxygen_bond_angstrom": 1.908, "share_of_its_oxygens_on_Si": 0.3, "share_of_its_oxygens_on_Hf": 0.3}}, "Si_O_Si_bridges": 43, "oxygens_on_one_Si": 9, "O_O_bonds": 0}, "HSE06_on_that_structure": {"vacuum_step_hafnia_less_silica_eV": 0.434, "slab_gap_eV": 4.386}, "structure_from_the_learned_potentials": {"cell_angstrom": [10.5, 10.5, 30.0], "elements": "O Si Si Si O O O Si O O O O O O O Si O O Si Si O O Si O O Si O O Si O Si O Si O Si O O O Si O O O O O Si Si O O O Si O O O O Si O O Si O O O O O Si O Si O Si Si Si O O O O Hf O O O Hf Hf O Hf O Hf Hf O O Hf O O O O Hf O O O O Hf Hf O O O Hf O O Hf O O O O Hf O Hf Hf O O Hf Hf Hf O O O O O O O O O Hf O O Hf Hf Hf Hf O O O O Hf O O O O O O O O P P P P O O Ta O O Ta O O O O O P O O O O P O O O", "tags": "0001010110010101001110110111000101111000000100001001010101111010110001011212121111122222121211121222222211212221121212112122121111212212112221111111111111111111111111111111", "positions_angstrom": [[7.743, 0.365, 5.432], [9.655, 6.299, 8.051], [7.18, 1.645, 6.307], [9.586, 7.48, 10.74], [1.966, 5.513, 5.634], [2.359, 3.45, 9.485], [10.245, 7.582, 7.266], [1.7, 8.73, 9.934], [1.832, 9.876, 11.088], [6.762, 8.245, 5.238], [7.498, 1.3, 7.885], [7.344, 2.597, 10.367], [8.402, 5.485, 7.4], [6.735, 0.844, 16.977], [0.429, 5.288, 7.972], [0.549, 10.303, 12.002], [3.124, 0.401, 6.659], [3.268, 7.054, 7.396], [3.297, 7.829, 13.623], [2.443, 10.424, 15.235], [3.85, 5.202, 11.546], [9.973, 4.476, 5.681], [4.158, 4.03, 12.603], [2.846, 3.117, 12.658], [5.882, 6.712, 7.225], [0.284, 7.499, 13.334], [9.673, 0.106, 11.205], [7.269, 10.081, 9.953], [1.796, 0.036, 7.528], [5.55, 1.588, 6.108], [4.544, 6.226, 7.983], [0.113, 8.44, 9.918], [3.195, 3.532, 8.075], [9.098, 6.511, 9.56], [1.816, 2.235, 13.516], [0.962, 1.171, 12.698], [8.794, 3.197, 12.818], [1.057, 1.199, 8.423], [6.973, 10.341, 8.434], [4.412, 6.795, 5.098], [4.245, 4.676, 7.601], [9.366, 8.758, 5.246], [4.045, 2.17, 8.184], [7.377, 0.45, 12.316], [7.913, 9.271, 5.827], [8.308, 4.665, 6.003], [7.144, 5.593, 5.199], [2.264, 9.379, 8.574], [2.718, 1.404, 14.565], [2.872, 6.86, 5.819], [5.365, 10.351, 8.076], [4.724, 6.549, 9.577], [7.734, 9.245, 7.476], [2.393, 7.308, 10.296], [6.051, 6.814, 5.613], [10.401, 2.74, 10.395], [7.751, 3.126, 5.977], [8.188, 9.976, 11.261], [0.262, 9.101, 13.047], [4.046, 7.693, 12.172], [1.849, 7.072, 13.652], [1.903, 3.441, 7.063], [10.354, 6.731, 11.954], [0.908, 4.65, 6.54], [0.628, 3.318, 14.01], [3.77, 6.692, 10.893], [0.64, 10.018, 6.557], [0.274, 8.526, 6.066], [4.538, 0.976, 7.226], [1.035, 2.482, 9.431], [1.712, 7.989, 5.428], [5.512, 3.168, 12.396], [0.916, 4.021, 21.352], [2.195, 5.794, 23.08], [10.359, 2.356, 20.756], [10.168, 2.299, 22.874], [7.78, 9.316, 19.27], [2.196, 9.294, 23.083], [4.882, 2.018, 20.806], [5.305, 5.771, 20.577], [7.896, 5.306, 17.133], [0.111, 5.76, 20.693], [0.962, 0.73, 21.302], [3.661, 9.293, 24.481], [6.326, 0.55, 23.379], [7.441, 2.301, 23.081], [4.913, 5.799, 22.897], [6.326, 7.548, 23.379], [3.034, 9.324, 14.141], [4.956, 0.547, 24.853], [2.736, 4.471, 17.012], [7.772, 4.05, 24.898], [1.605, 9.449, 20.661], [9.417, 3.114, 17.548], [1.005, 2.47, 19.144], [7.438, 9.3, 23.084], [2.098, 10.278, 18.837], [3.661, 2.293, 24.481], [8.918, 2.298, 24.462], [10.21, 7.549, 24.828], [7.77, 0.551, 24.896], [10.166, 5.798, 22.874], [3.66, 5.793, 24.479], [4.913, 9.299, 22.898], [9.563, 6.756, 19.128], [2.808, 1.599, 18.29], [2.513, 7.543, 24.897], [3.65, 0.304, 21.072], [2.513, 4.043, 24.897], [4.956, 7.545, 24.854], [1.081, 0.544, 23.362], [6.98, 7.546, 16.225], [3.244, 8.691, 18.041], [1.081, 4.043, 23.359], [6.861, 5.867, 19.319], [2.513, 0.543, 24.902], [10.206, 1.241, 16.535], [8.918, 5.797, 24.461], [0.799, 4.034, 17.762], [3.518, 2.788, 19.67], [10.212, 4.045, 24.83], [1.026, 7.496, 21.241], [10.209, 0.548, 24.829], [4.956, 4.047, 24.855], [5.914, 7.581, 21.21], [4.914, 2.3, 22.898], [6.238, 0.522, 21.256], [5.313, 8.394, 18.507], [5.097, 9.451, 20.64], [9.133, 4.097, 20.169], [2.196, 2.292, 23.083], [7.149, 7.647, 18.236], [1.08, 7.544, 23.359], [8.917, 9.298, 24.461], [7.893, 3.992, 18.639], [7.44, 5.799, 23.082], [3.241, 6.932, 17.037], [4.22, 5.478, 18.83], [7.771, 7.548, 24.896], [6.326, 4.049, 23.38], [10.166, 9.298, 22.874], [9.413, 0.05, 17.856], [4.947, 0.612, 18.906], [1.243, 5.3, 19.164], [4.491, 2.154, 17.12], [10.496, 5.862, 16.895], [9.135, 4.579, 14.832], [9.223, 2.017, 14.937], [5.172, 5.766, 14.889], [5.712, 1.504, 17.798], [9.553, 3.301, 14.169], [3.716, 5.544, 17.402], [3.327, 8.399, 20.062], [4.368, 4.703, 14.106], [8.388, 6.38, 15.686], [6.636, 5.725, 14.528], [1.09, 7.95, 18.0], [7.214, 2.348, 12.043], [10.174, 9.383, 19.915], [9.673, 7.169, 14.447], [8.863, 1.042, 20.057], [1.421, 2.228, 16.795], [5.87, 3.984, 21.192], [10.352, 7.119, 17.827], [9.17, 7.82, 17.05], [8.394, 8.366, 11.44], [0.85, 10.396, 15.562], [6.368, 2.626, 18.772], [9.055, 10.205, 19.325], [4.425, 7.098, 14.634], [5.006, 5.366, 16.406], [3.284, 10.145, 16.594]]}, "structure_after_r2SCAN": {"cell_angstrom": [10.5, 10.5, 30.0], "elements": "O Si Si Si O O O Si O O O O O O O Si O O Si Si O O Si O O Si O O Si O Si O Si O Si O O O Si O O O O O Si Si O O O Si O O O O Si O O Si O O O O O Si O Si O Si Si Si O O O O Hf O O O Hf Hf O Hf O Hf Hf O O Hf O O O O Hf O O O O Hf Hf O O O Hf O O Hf O O O O Hf O Hf Hf O O Hf Hf Hf O O O O O O O O O Hf O O Hf Hf Hf Hf O O O O Hf O O O O O O O O P P P P O O Ta O O Ta O O O O O P O O O O P O O O", "tags": "0001010110010101001110110111000101111000000100001001010101111010110001011212121111122222121211121222222211212221121212112122121111212212112221111111111111111111111111111111", "positions_angstrom": [[7.743, 0.365, 5.432], [9.655, 6.299, 8.051], [7.18, 1.645, 6.307], [9.625, 7.507, 10.752], [1.966, 5.513, 5.634], [2.356, 3.449, 9.48], [10.245, 7.582, 7.266], [1.724, 8.745, 9.954], [1.871, 9.903, 11.082], [6.762, 8.245, 5.238], [7.498, 1.3, 7.885], [7.434, 2.598, 10.436], [8.402, 5.485, 7.4], [6.964, 1.018, 17.077], [0.429, 5.288, 7.972], [0.613, 10.365, 12.018], [3.124, 0.401, 6.659], [3.268, 7.054, 7.396], [3.376, 7.902, 13.656], [2.547, 10.497, 15.295], [3.943, 5.254, 11.582], [9.973, 4.476, 5.681], [4.248, 4.093, 12.663], [2.915, 3.215, 12.717], [5.882, 6.712, 7.225], [0.356, 7.568, 13.365], [9.727, 0.151, 11.214], [7.313, 10.113, 9.947], [1.796, 0.036, 7.528], [5.55, 1.588, 6.108], [4.544, 6.226, 7.983], [0.141, 8.459, 9.907], [3.195, 3.532, 8.075], [9.135, 6.524, 9.569], [1.888, 2.294, 13.542], [1.066, 1.26, 12.639], [8.861, 3.213, 12.891], [1.057, 1.199, 8.423], [6.973, 10.341, 8.434], [4.412, 6.795, 5.098], [4.245, 4.676, 7.601], [9.366, 8.758, 5.246], [4.045, 2.17, 8.184], [7.426, 0.459, 12.339], [7.913, 9.271, 5.827], [8.308, 4.665, 6.003], [7.144, 5.593, 5.199], [2.264, 9.379, 8.574], [2.8, 1.459, 14.573], [2.872, 6.86, 5.819], [5.365, 10.351, 8.076], [4.728, 6.571, 9.568], [7.734, 9.245, 7.476], [2.43, 7.334, 10.329], [6.051, 6.814, 5.613], [10.286, 2.87, 10.202], [7.751, 3.126, 5.977], [8.236, 10.02, 11.265], [0.333, 9.174, 13.07], [4.107, 7.756, 12.184], [1.928, 7.142, 13.659], [1.903, 3.441, 7.063], [10.406, 6.804, 11.98], [0.908, 4.65, 6.54], [0.693, 3.353, 14.04], [3.818, 6.733, 10.926], [0.64, 10.018, 6.557], [0.274, 8.526, 6.066], [4.538, 0.976, 7.226], [0.997, 2.528, 9.372], [1.712, 7.989, 5.428], [5.574, 3.199, 12.429], [1.133, 4.149, 21.464], [2.421, 5.909, 23.204], [10.609, 2.472, 20.885], [10.394, 2.414, 22.997], [8.02, 9.427, 19.414], [2.422, 9.41, 23.207], [5.104, 2.134, 20.929], [5.521, 5.884, 20.687], [8.079, 5.365, 17.222], [0.331, 5.89, 20.806], [1.196, 0.856, 21.417], [3.887, 9.408, 24.604], [6.552, 0.665, 23.502], [7.667, 2.416, 23.205], [5.139, 5.914, 23.02], [6.552, 7.663, 23.503], [3.113, 9.39, 14.186], [5.182, 0.662, 24.977], [2.918, 4.57, 17.144], [7.998, 4.165, 25.021], [1.853, 9.572, 20.786], [9.599, 3.204, 17.653], [1.222, 2.592, 19.24], [7.664, 9.415, 23.208], [2.341, 10.394, 18.945], [3.887, 2.408, 24.604], [9.144, 2.413, 24.585], [10.436, 7.664, 24.952], [7.996, 0.666, 25.02], [10.393, 5.913, 22.997], [3.886, 5.908, 24.602], [5.139, 9.414, 23.021], [9.766, 6.88, 19.225], [3.009, 1.713, 18.377], [2.739, 7.658, 25.021], [3.863, 0.391, 21.194], [2.739, 4.158, 25.02], [5.183, 7.66, 24.978], [1.307, 0.659, 23.485], [7.134, 7.632, 16.372], [3.488, 8.822, 18.138], [1.307, 4.158, 23.482], [7.094, 5.96, 19.449], [2.739, 0.658, 25.025], [10.349, 1.366, 16.648], [9.144, 5.912, 24.585], [0.983, 4.144, 17.88], [3.726, 2.861, 19.785], [10.438, 4.16, 24.953], [1.271, 7.602, 21.356], [10.435, 0.663, 24.953], [5.183, 4.162, 24.979], [6.147, 7.681, 21.327], [5.14, 2.415, 23.022], [6.445, 0.636, 21.356], [5.551, 8.493, 18.622], [5.315, 9.55, 20.79], [9.363, 4.209, 20.254], [2.422, 2.407, 23.207], [7.385, 7.76, 18.379], [1.307, 7.66, 23.483], [9.143, 9.413, 24.585], [8.085, 4.079, 18.772], [7.666, 5.914, 23.206], [3.44, 7.042, 17.163], [4.484, 5.56, 18.9], [7.997, 7.663, 25.019], [6.552, 4.164, 23.503], [10.392, 9.413, 22.997], [9.644, 0.146, 17.986], [5.139, 0.685, 18.967], [1.438, 5.428, 19.26], [4.702, 2.273, 17.219], [10.671, 5.958, 16.988], [9.234, 4.649, 14.88], [9.314, 2.088, 15.039], [5.292, 5.864, 14.932], [5.912, 1.617, 17.91], [9.622, 3.355, 14.242], [3.91, 5.646, 17.505], [3.55, 8.498, 20.145], [4.509, 4.789, 14.139], [8.517, 6.468, 15.795], [6.757, 5.871, 14.583], [1.274, 8.068, 18.06], [7.284, 2.368, 12.111], [10.422, 9.504, 20.041], [9.772, 7.241, 14.496], [9.099, 1.162, 20.177], [1.574, 2.331, 16.874], [6.079, 4.101, 21.3], [10.544, 7.227, 17.911], [9.347, 7.908, 17.132], [8.433, 8.407, 11.425], [0.961, 10.496, 15.631], [6.55, 2.715, 18.925], [9.294, 10.318, 19.458], [4.51, 7.177, 14.661], [5.141, 5.455, 16.44], [3.424, 10.238, 16.632]]}, "run_times": ["melt and quench of 2 cells with the learned potential PET-MAD, 64 runs (172 atoms): 2,113 to 5,304 s each on 4 vCPUs (AMD EPYC, Intel Xeon).", "r²SCAN relaxation, 128 runs (172 atoms): 117 to 1,075 s each on 16 vCPUs (AMD EPYC, Intel Xeon).", "HSE06 single point, 4 runs (172 atoms): 440 to 732 s each on 16 vCPUs (AMD EPYC, Intel Xeon)."]}